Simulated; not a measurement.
{"formula": "Cs2Np2O7", "space_group": "C2/m", "property": "magnetic ground state among collinear orders", "method": {"name": "r²SCAN", "program": "dft", "known_error": "On compounds of Ce, Yb and the actinides in our tests, it told rightly whether a magnet has a net moment or is an antiferromagnet in 29 of 41, and gave moments to 30 of 43 that have no magnetic order."}, "notes": ["The moments are spins alone, and a site's is that within a sphere whose radius is about 0.4 of its atom's shortest bond.", "A label such as O2 counts that element's sites, in the structure's order.", "The values with spin–orbit coupling rest on a further run, with no atom moved and the spins started along c. All the others leave it out. A small change in an actinide's spin doesn't show that the coupling matters little.", "A partly filled 5f shell has several states in r²SCAN, and a calculation can end in one that is up to 0.1 eV per atom above the lowest, with another gap and another ranking of the magnetic orders.", "The moments on neptunium are the spins alone, without the orbital moment, which opposes the spin and is usually as large or larger. The real moments on neptunium, and their order, may be quite different, or they may vanish.", "r²SCAN puts the filled 5f levels of neptunium too high and the empty ones too low, so the real gap may be much wider than r²SCAN's, as it was by 1.5 to 2 eV in our tests of three dioxides.", "With spin–orbit coupling a gap in r²SCAN is usually too narrow, so it needn't be nearer the real one than the gap without."], "caution": "Some of these results are doubtful; see the notes after them.", "structure": {"cell": {"a": 14.313, "b": 4.373, "c": 7.454, "beta": 113.56}, "sites": [["Cs", "4i", 0.4006, 0, 0.5974], ["Np", "4i", 0.1489, 0, 0.9913], ["O", "2a", 0, 0, 0], ["O", "4i", 0.0927, 0, 0.724], ["O", "4i", 0.2033, 0, 0.2584], ["O", "4i", 0.3106, 0, 0.0031]], "relaxed_in": "r²SCAN", "starting_structure": "a guess, made by putting other elements into another crystal's structure, and relaxing or resizing it with learned potentials"}, "values": {"magnetic_order": "antiferromagnetic", "kind_of_order_is_decided_in_this_method": true, "net_moment_μB_per_formula_unit": 0.0, "site_moments_μB": {"Np": [0.85, -0.85], "O2": [0.04, -0.04], "O3": [0.04, -0.04]}, "with_spin_orbit": {"sizes_of_spin_moments_μB": {"Np": 0.79}}, "without_it_on_the_same_k_points": {"sizes_of_spin_moments_μB": {"Np": 0.85}}, "list_of_orders": [{"order": "the ground state's order (spins opposed in all of the Np–Np pairs at 3.59 Å, all at 4.32 Å, none at 4.37 Å and all at 6.85 Å)", "energy_meV_per_magnetic_atom": -6.7}, {"order": "spins opposed in all of the Np–Np pairs at 3.59 Å, all at 4.32 Å, none at 4.37 Å and none at 6.85 Å", "energy_meV_per_magnetic_atom": -6.7}, {"order": "spins opposed in half of the Np–Np pairs at 3.59 Å, all at 4.32 Å, all at 4.37 Å and none at 6.85 Å", "energy_meV_per_magnetic_atom": -5.0}, {"order": "spins opposed in half of the Np–Np pairs at 3.59 Å, all at 4.32 Å, all at 4.37 Å and all at 6.85 Å", "energy_meV_per_magnetic_atom": -5.0}, {"order": "parallel spins", "energy_meV_per_magnetic_atom": 0}]}, "ground_state": {"method": "r²SCAN", "program": "dft", "energy_above_hull_meV_per_atom": 0}, "notes_on_the_results": {"notes": ["By their coarse meshes of k-points, the list's energies can be several meV off.", "Spins are opposed in all of the Np–Np pairs at 3.59 Å and in all at 4.32 Å. The spins form alternating (100) layers, 2.6 to 3.9 Å apart. The pairs that O bridges at over 140° are Np–O–Np at 4.32 Å (180°), all opposed; and Np–O–Np at 4.37 Å (151°), all parallel.", "This is the lowest state found from 13 collinear starts. The list's distances and energies, per Np, are from rougher runs with fewer k-points, on the structure relaxed from parallel spins. With the full k-points, and relaxed only where that promised a gain, this state lies 6.7 meV per Np below parallel spins. Relaxing this order promised next to no gain, so its structure is the one to which the parallel start relaxed. The list leaves out further states, from −4.0 up."]}}